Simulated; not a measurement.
{"formula": "NiPS3", "space_group": "C2/m", "property": "relaxed structure and ground state", "method": {"name": "revPBE+D3", "program": "dft", "in_general": "The crystal is relaxed with density functional theory in a plane-wave PAW code, using revPBE+D3, with spin. That is revPBE, a GGA functional, with the D3(BJ) correction for dispersion forces. DFT starts from a learned potential's guess (PET-MAD or PET-OMat) where that lies near the starting structure, and from the starting structure too where the guess goes far. A few collinear magnetic orders are tried wherever a moment survives, and the relaxation keeps the starting symmetry unless such an order lowers it. All this is at 0 K, for perfectly ordered crystals, without zero-point energy, spin–orbit coupling or a Hubbard U."}, "caution": "Some of these results are doubtful; see the notes after them.", "values": {"volume_Å3_per_atom": 16.94, "density_g_per_cm3": 3.64, "formation_energy_eV_per_atom": -0.315, "band_gap_eV": 0.56, "least_direct_gap_eV": 0.69, "magnetic_order": "antiferromagnetic", "net_spin_moment_μB_per_formula_unit": 0.0, "largest_atomic_spin_moment_μB": 1.12}, "structure": {"cell": {"a": 5.722, "b": 9.92, "c": 6.249, "beta": 107.2}, "sites": [["Ni", "4g", 0, 0.1667, 0], ["P", "4i", 0.4397, 0, 0.8181], ["S", "4i", 0.2332, 0, 0.2523], ["S", "8j", 0.2568, 0.3254, 0.2517]], "relaxed_in": "revPBE+D3", "starting_structure": "a calculated one from the Materials Project", "before_relaxation": {"space_group": "C2/m", "cell": {"a": 5.82, "b": 10.084, "c": 6.896, "beta": 106.22}, "sites": [["Ni", "4g", 0, 0.1669, 0], ["P", "4i", 0.4448, 0, 0.8351], ["S", "4i", 0.2305, 0, 0.2293], ["S", "8j", 0.2492, 0.3271, 0.2292]]}}, "notes_on_the_results": {"notes": ["Relaxed NiPS₃: space group C2/m, 10 atoms in the primitive cell, 16.94 Å³ per atom, 3.64 g/cm³", "Neighbours: Ni has 6 S (2 at 2.39 and 4 at 2.40 Å) [NiS₆ octahedron, angles 85 to 98°]. P has 3 S (2 at 2.04 and 1 at 2.05 Å) and 1 P at 2.17 Å. S1 has 1 P at 2.05 Å and 2 Ni at 2.40 Å. S2 has 1 P at 2.04 Å and 2 Ni at 2.39 and 2.40 Å. The shortest Ni–Ni distance is 3.30 Å.", "The strongest bonds, judged by their lengths, form layers, and the shortest contact between those is P–S at 3.38 Å.", "Formation energy: −0.315 eV per atom, from ferromagnetic fcc Ni (space group Fm-3m), black P (space group Cmce; measured enthalpies usually start from red P or else from white P, which lies higher) and orthorhombic S₈ (space group Fddd).", "D3's coefficients for Ni aren't steady in this crystal. As its lengths go from 85% to 102%, their change moves D3's energy by 17.9 meV per atom, by the program s-dftd3. In our tests of HSE06+D3, crystals in which it moved by over 8 meV per atom typically came out 2% larger in volume than in r²SCAN+rVV10, and others 3% smaller. So this cell and its energy may be false.", "Magnetism: antiferromagnetic, with no net moment. Spins are opposed in 1/3 of the Ni–Ni pairs at 3.31 Å. The spins form (010) layers 1.6 to 3.3 Å apart, two up and two down. The moments within atomic spheres, whose radii are about 0.4 of each atom's shortest bond and so grow with it, are Ni ±1.12, S2 ±0.08 μB.", "This is the lowest state found from 18 collinear starts. On the structure relaxed from parallel spins, rougher runs with fewer k-points give the states these energies in meV per Ni, by the share of Ni–Ni pairs that are opposed: this order (1/3 at 3.31 Å and none at 6.28 Å), −113; 1/3 at 3.31 Å and 1/4 at 6.28 Å, −111; 1/3 at 3.31 Å and 3/4 at 6.28 Å, −108; 1/3 at 3.31 Å and all at 6.28 Å, −108; all at 3.31 Å and half at 6.28 Å, −97; parallel, 0. With each relaxed and with the full k-points, this state lies 117 meV per Ni below parallel spins. The list leaves out further states, from −29 up. In the list, the state at 0 is a metal.", "Band gap (revPBE+D3): 0.56 eV, indirect. The least direct gap is 0.69 eV. That is in the zone of the magnetic cell, which is twice as large as the crystal's primitive cell and folds its bands."], "on_the_method": {"caveats": ["D3's coefficients for Ni aren't steady in this crystal. As its lengths go from 85% to 102%, their change moves D3's energy by 17.9 meV per atom, by the program s-dftd3. In our tests of HSE06+D3, crystals in which it moved by over 8 meV per atom typically came out 2% larger in volume than in r²SCAN+rVV10, and others 3% smaller. So this cell and its energy may be false.", "D3's coefficients change steeply with this crystal's size, which may have given it a false cell, energy, modulus or magnetic order."]}}, "run_times": {"this_calculation": ["revPBE+D3 single point, 8 runs (10 atoms): from 5 s (192 k-points, light settings) to 17 s (180 k-points, spin-polarised, light settings) on 4 vCPUs (AMD EPYC), summing to 83 s.", "revPBE+D3 single point, 13 runs (20 atoms, spin-polarised, light settings): from 5 s to 21 s (both of those: 96 k-points) on 16 vCPUs, summing to 2.3 min.", "revPBE+D3 relaxation, 5 runs (spin-polarised): from 10 s (20 atoms, 60 k-points, 7 steps) to 17 s (20 atoms, 126 k-points, 2 steps) on 16 vCPUs, summing to 71 s.", "revPBE+D3 single point with band energies, 4 runs (20 atoms, 126 k-points, spin-polarised): from 10 s (bands at 11 k-points) to 52 s (bands at 50 k-points) on 16 vCPUs, summing to 2.1 min.", "s-dftd3, D3 dispersion energies at several volumes (10 atoms): 1 s on 4 vCPUs (AMD EPYC).", "Together these used 96 vCPU-minutes."]}}